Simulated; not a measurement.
{"formula": "FeAlO3", "space_group": "R-3", "property": "band gap and magnetic moments under pressure", "method": {"name": "r²SCAN+U (U = 2.5 eV on Fe), from cells of slightly less and more volume with the shape and atoms relaxed, at 0 K", "program": "dft", "known_error": "In our tests of r²SCAN on nine mostly stiff crystals without moments, the gap's dE/d ln V was on average 1.0 eV from the measured one and its dE/dP 7 meV per GPa, though a soft crystal's error per GPa can be many times that, and those tests say nothing of a magnet's slopes."}, "notes": ["The remaining notes are on the crystal's structure and ground state.", "In our tests on oxides, the gap in r²SCAN with a U missed measured ones by 0.5 eV on average, and was about as often too wide as too narrow.", "r²SCAN+U can choose the wrong magnetic order, or give one to a crystal that really has none."], "caution": "Some of these results are doubtful; see the notes after them.", "structure": {"cell": {"a": 4.913, "c": 13.465}, "sites": [["Fe", "6c", 0, 0, 0.1404], ["Al", "6c", 0, 0, 0.3476], ["O", "18f", 0.0149, 0.3127, 0.2543]], "relaxed_in": "r²SCAN+U (U = 2.5 eV on Fe)", "starting_structure": "a calculated one from the Materials Project"}, "values": {"gap_slope_with_pressure_meV_per_GPa": -0.8, "gap_slope_with_log_volume_eV": 0.18, "least_direct_gap_slope_with_log_volume_eV": 0.19, "log_moment_slope_with_log_volume": 0.02, "hydrostatic_bulk_modulus_GPa": 233}, "ground_state": {"method": "r²SCAN+U", "program": "dft", "energy_above_hull_meV_per_atom": 38, "band_gap_eV": 2.47, "magnetic_order": "antiferromagnetic"}, "notes_on_the_results": {"notes": ["With 2% less and more volume (steps of 0.02 in ln V), and the shape and atoms relaxed, in the same magnetic order, the pressure changes by +4.85 and −4.46 GPa, which is a bulk modulus of 233 GPa. Each 1% of volume changes a by 0.31% and c by 0.39%.", "The r²SCAN+U gap changes by −5 meV when squeezed and by +3 meV when stretched, so dE/d ln V is 0.18 eV and dE/dP is −0.8 meV per GPa.", "The least direct gap changes by −5 meV when squeezed and by +2 meV when stretched, so its dE/d ln V is 0.19 eV and its dE/dP is −0.8 meV per GPa. The two sides differ, so that slope is rough.", "The integral of the spin density's size, which is 0.99 μB per atom, changes by −0.04% when squeezed and by +0.04% when stretched, so d ln m/d ln V is 0.02.", "A slope of under 1 eV in the volume is within the method's error, so even its sign is unsure.", "The remaining notes are on the crystal's structure and ground state.", "Another structure of this formula, one from the Materials Project in space group Pna2_1, lies 17 meV per atom below the crystal."]}, "run_times": {"this_property": ["r²SCAN+U relaxation in a fixed cell, 5 runs (20 atoms, 256 k-points, spin-polarised): from 12 s (1 step) to 27 s (4 steps) on 16 vCPUs (AMD EPYC), summing to 88 s.", "r²SCAN+U single point with band energies, 3 runs (20 atoms, 256 k-points, bands at 35 k-points, spin-polarised): 11 s each on 16 vCPUs (AMD EPYC), summing to 33 s.", "Together these used 32 vCPU-minutes."]}}